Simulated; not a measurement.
{"formula": "MnCu3", "space_group": "I4/mmm", "property": "magnetic ground state among collinear orders", "method": {"name": "r²SCAN", "program": "dft", "known_error": "On metals of V to Ni other than oxides and halides in our tests, it told rightly whether a magnet has a net moment or is an antiferromagnet in 82 of 96, made strong magnets' net moments 14% too large on average, and gave moments to 13 of 22 that have no magnetic order. Its competing phases and elements may have used one too. Put on one zero, their energies agreed within 0.13 meV per atom in nine of ten, but about one magnetic run in fifty ended in another state."}, "notes": ["The moments are spins alone, and a site's is that within a sphere whose radius is about 0.4 of its atom's shortest bond.", "A label such as Cu1 counts that element's sites, in the structure's order.", "Moments that are too large can reverse the polarisation's sign, as they do in iron.", "In our tests r²SCAN made most magnetic metals' net moments too large, a few by over half. A weak moment can be several times too large, and even a large one may not be real."], "caution": "Some of these results are doubtful; see the notes after them.", "values": {"magnetic_order": "ferromagnetic", "kind_of_order_is_decided_in_this_method": true, "net_moment_μB_per_formula_unit": 4.12, "magnetisation_T": 0.98, "site_moments_μB": {"Mn": 3.87, "Cu1": 0.07, "Cu2": 0.07}, "spin_polarisation_at_fermi_level_percent": -9, "list_of_orders": [{"order": "parallel spins", "energy_meV_per_magnetic_atom": 0}, {"order": "spins opposed in 1/4 of the Mn–Mn pairs at 3.65 Å, 1/4 at 4.50 Å and half at 7.38 Å", "energy_meV_per_magnetic_atom": 35}, {"order": "spins opposed in half of the Mn–Mn pairs at 3.65 Å, half at 4.50 Å and all at 7.38 Å", "energy_meV_per_magnetic_atom": 79}, {"order": "spins opposed in half of the Mn–Mn pairs at 3.65 Å, 1/4 at 4.50 Å and none at 7.38 Å", "energy_meV_per_magnetic_atom": 91}, {"order": "spins opposed in all of the Mn–Mn pairs at 3.65 Å, half at 4.50 Å and all at 7.38 Å", "energy_meV_per_magnetic_atom": 137}]}, "structure": {"cell": {"a": 3.641, "c": 7.394}, "sites": [["Mn", "2a", 0, 0, 0], ["Cu", "2b", 0, 0, 0.5], ["Cu", "4d", 0, 0.5, 0.25]], "relaxed_in": "r²SCAN", "starting_structure": "a calculated one from the Alexandria database"}, "ground_state": {"method": "r²SCAN", "program": "dft", "energy_above_hull_meV_per_atom": 12}, "notes_on_the_results": {"notes": ["By their coarse meshes of k-points, the list's energies can be several meV off.", "The polarisation is averaged over about 0.1 eV, and is negative since it favours the minority spin.", "This is the lowest state found from eight collinear starts. The list's distances and energies, per Mn, are from rougher runs with fewer k-points, on the structure relaxed from parallel spins. With the two compared states relaxed and with the full k-points, the best other state of short period lies 70 meV per Mn higher. An order that turns over less often, as with two layers up and two down, lies closer to parallel spins, at +30 meV per Mn with the full k-points, but isn't counted as the best other state. The list leaves out further states, from +96 up."]}}